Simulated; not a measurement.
{"formula": "Eu3WO6(BO3)", "space_group": "P6_3", "property": "magnetic ground state among collinear orders", "method": {"name": "r²SCAN", "program": "dft", "known_error": "On compounds whose moments are Eu's in our tests, it told rightly whether a magnet has a net moment or is an antiferromagnet in 40 of 65, gave a net moment to 25 of the 51 antiferromagnets, and gave moments to all 6 that have no magnetic order. Its competing phases and elements may have used one too. Put on one zero, their energies agreed within 0.13 meV per atom in nine of ten, but about one magnetic run in fifty ended in another state."}, "notes": ["The moments are spins alone, and a site's is that within a sphere whose radius is about 0.4 of its atom's shortest bond.", "A label such as O2 counts that element's sites, in the structure's order.", "The values with spin–orbit coupling rest on a further run, with no atom moved and the spins started along c. All the others leave it out.", "r²SCAN puts Eu's filled 4f levels too high, which narrows the gap of a compound of divalent Eu or closes it, and its volume can be 5% too small. It also binds trivalent Eu too weakly, by about 0.6 eV for each Eu atom beyond its usual error, in our test against measurement.", "Beside the open 4f shell of trivalent Ce, Eu or Yb, the gap in r²SCAN usually opens at the 4f levels, and was 4 to 8 times too narrow in our tests on five oxides."], "caution": "Some of these results are doubtful; see the notes after them.", "values": {"magnetic_order": "ferromagnetic", "kind_of_order_is_decided_in_this_method": false, "net_moment_μB_per_formula_unit": 18.0, "magnetisation_T": 1.22, "site_moments_μB": {"Eu": 5.96, "O2": -0.06, "O3": -0.06}, "with_spin_orbit": {"sizes_of_spin_moments_μB": {"Eu": 5.93}, "net_spin_moment_μB_per_formula_unit": 17.92}, "without_it_on_the_same_k_points": {"sizes_of_spin_moments_μB": {"Eu": 5.96}, "net_spin_moment_μB_per_formula_unit": 18.0}, "list_of_orders": [{"order": "parallel spins", "energy_meV_per_magnetic_atom": 0}, {"order": "spins opposed in none of the Eu–Eu pairs at 3.91 Å, 2/3 at 4.13 Å, 2/3 at 4.28 Å and none at 4.90 Å", "energy_meV_per_magnetic_atom": 0.1}, {"order": "spins opposed in 1/3 of the Eu–Eu pairs at 3.91 Å, 2/3 at 4.13 Å, all at 4.28 Å and 2/3 at 4.90 Å", "energy_meV_per_magnetic_atom": 0.3}, {"order": "spins opposed in 1/3 of the Eu–Eu pairs at 3.91 Å, 2/3 at 4.13 Å, 2/3 at 4.28 Å and 2/3 at 4.90 Å", "energy_meV_per_magnetic_atom": 0.8}]}, "structure": {"cell": {"a": 8.576, "c": 5.391}, "sites": [["Eu", "6c", 0.087, 0.365, 0], ["W", "2b", "1/3", "2/3", 0.5245], ["B", "2a", 0, 0, 0.1513], ["O", "6c", 0.0494, 0.1793, 0.6441], ["O", "6c", 0.1431, 0.6293, 0.7533], ["O", "6c", 0.176, 0.693, 0.3026]], "relaxed_in": "r²SCAN", "starting_structure": "a calculated one from the Materials Project"}, "ground_state": {"method": "r²SCAN", "program": "dft", "energy_above_hull_meV_per_atom": 14}, "notes_on_the_results": {"notes": ["By their coarse meshes of k-points, the list's energies can be several meV off.", "The lowest orders that were compared lie within 1 meV per magnetic atom of each other, so in this method the crystal would order only below about 10 K, if at all, unless other pairs of spins couple more strongly.", "Its Eu has a moment of about 6 μB, which marks it as trivalent, or nearly so. The real trivalent ion has no moment in its ground state, since its orbital moment, which is left out here, cancels its spin. r²SCAN also puts its one empty majority-spin 4f level at or just above the Fermi level, which closes any real gap or makes it far too narrow.", "The magnetic order is undecided, since the lowest states are too close to rank with confidence. One of them has opposed spins and no net moment, and the values are for another. The pairs that O bridges at over 140° are Eu–O–Eu at 4.90 Å (145°).", "This is the lowest state found from 13 collinear starts. The list's distances and energies, per Eu, are from rougher runs with fewer k-points, on the structure relaxed from parallel spins. With the full k-points, and relaxed only where that promised a gain, the best other state lies 0.1 meV per Eu higher. In the rougher runs, an opposed order at +0.3 meV per Eu has a gap in r²SCAN that is 0.17 eV wider than parallel spins'. The list leaves out further states, from +0.9 up."]}}